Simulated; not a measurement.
{"formula": "SrCuTaS4", "space_group": "P2_1/m", "property": "refractive index and optical absorption", "method": {"name": "r²SCAN+rVV10 by independent particles, moved to HSE06's gap, without excitons, local fields, phonons or spin–orbit coupling", "program": "dft", "known_error": "In our tests on 54 crystals with direct gaps over 1.2 eV, it missed the refractive index measured below the gap by 3% on average, while Abbe numbers were about a quarter too high, and absorption near the edge was often only half the measured."}, "notes": ["The onsets share the error of HSE06's gap. In our tests on nine compounds of Cu with an early transition metal, HSE06 was usually too wide, by 0.3 eV on average, and in two such oxides of Ag it was within 0.25.", "Coordinates of k are in the reciprocal axes of the conventional cell.", "The remaining notes are on the crystal's structure and ground state.", "r²SCAN+rVV10 puts Cu's and Ag's filled d levels too high, so such a compound's gap is typically 0.6 to 1.1 eV too narrow, and can close."], "structure": {"cell": {"a": 5.682, "b": 7.841, "c": 7.777, "beta": 100.26}, "sites": [["Sr", "2e", 0.1874, 0.25, 0.1058], ["Cu", "2e", 0.3026, 0.25, 0.6957], ["Ta", "2e", 0.7929, 0.25, 0.6958], ["S", "2e", 0.495, 0.25, 0.4595], ["S", "2e", 0.6158, 0.25, 0.937], ["S", "4f", 0.0515, 0.024, 0.7311]], "relaxed_in": "r²SCAN+rVV10", "starting_structure": "a calculated one from the Alexandria database"}, "values": {"refractive_index_at_long_wavelengths": 2.37, "electronic_permittivity": 5.64, "refractive_index_at_589_nm": 2.53, "refractive_index_at_589_nm_by_polarisation": {"along b": 2.39, "at 4° from c": 2.46, "nearly perpendicular to the bc plane": 2.74}, "birefringence_at_long_wavelengths": 0.277, "birefringence_at_589_nm": 0.343, "abbe_number": 10, "onset_of_direct_absorption_at_1_per_μm_eV": 3.06, "onset_above_band_gap_eV": 0.11, "onset_of_direct_absorption_at_10_per_μm_eV": 3.39, "direct_absorption_at_589_nm_per_μm": 0, "efficiency_of_an_ideal_solar_cell_0.5_μm_thick_by_direct_absorption_percent": 3.8}, "ground_state": {"method": "r²SCAN+rVV10", "program": "dft", "energy_above_hull_meV_per_atom": 105, "magnetic_order": "none"}, "notes_on_the_results": {"notes": ["Every transition is moved up by 0.80 eV, which makes the least direct gap 2.99 eV, as in HSE06. The band gap in HSE06 is 2.95 eV, and without phonons nothing is absorbed between the two.", "The transition across r²SCAN+rVV10's least direct gap, at the zone-boundary point k = (0.5, 0, 0), is weak: its Kane energy 2|p|²/m is 0.25 eV, as a mean over polarisations. The first transition at that point whose mean Kane energy is 1 eV or more lies 1.06 eV higher.", "Some polarisation reaches 1 per μm at 2.99 eV, and at 3.23 eV all of them do, a spread of 0.24 eV. The first polarisation lies along b and the last at 31° from c, 90° apart.", "Up to 10 eV, the mean ε₂, smoothed by 0.1 eV, has peaks of 7.0 at 4.4 eV, 6.3 at 6.8 eV and 5.3 at 9.1 eV.", "Sunlight (AM1.5G) offers 2.1 mA/cm² above the band gap of 2.95 eV, of which a film 500 nm thick on a mirror, with no reflection at its front, absorbs 1.6. With only the radiative loss of a perfect absorber with that gap, a film's efficiency would be 3.8%."]}, "run_times": {"this_property": ["HSE06 single point with band energies (14 atoms, 36 k-points, bands at 7 k-points): 22 s on 16 vCPUs (AMD EPYC).", "r²SCAN+rVV10 single point with independent-particle optics (14 atoms, 48 k-points, 24-point k-mesh for the optics, 149 bands, k·p interpolation between the k-points): 86 s on 4 vCPUs (AMD EPYC).", "r²SCAN+rVV10 single point with independent-particle optics (14 atoms, 48 k-points, 1 k-point for the optics, 45 empty bands): 35 s on 4 vCPUs (AMD EPYC).", "Together these used 14 vCPU-minutes."]}}